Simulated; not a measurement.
{"material": "TiSi on AlN(0001)", "family": "contacts to nitride semiconductors", "design": {"semiconductor": "AlN", "face": "(0001)", "contact": "TiSi"}, "name": "TiSi on AlN(0001)", "semiconductor": "AlN", "semiconductor_face": "(0001)", "contact": "TiSi", "contact_structure": "FeB type", "contact_space_group": "Pnma", "spin": "none, so any magnetic order is left out", "terminating_element": null, "segregated_element": null, "method": "Periodic cells of alternating semiconductor and contact, each with two interfaces and its own orientation of the contact, which takes the strain. The learned potential PET-MAD chose each cell's endings and arrangement. Our DFT code then relaxed all but the semiconductor's middle in r²SCAN (PAW, 480 eV). A barrier joins r²SCAN's Fermi level to the bulk's HSE06 band edges through the electrostatic potential in that middle, with spin–orbit coupling in the valence edge. It is the named face's, and the interface energy is the mean of that face's and the opposite one's. The interface energy is against the bulk semiconductor and the strained contact, whose strain energy is the learned potential's, at the chemical potentials given, which are in the middle of any range that is left free, and against the pure element for any added atoms. That with no reservoir has each cell at the potentials that favour it least, of those that the two crystals allow. A relaxation has settled once its forces are under 0.12 eV/Å and the next step promises under 0.03 eV, or once they are under 0.35 eV/Å and two steps have gained under 0.03 eV.", "check_against_measurements": {"summary": "This method failed its comparison with measurements on such contacts. Against published electron barriers of 13 contacts on GaN and AlN, it was 1.16 eV off (root mean square), though studies of n-type and p-type layers differ by more than that among themselves. Within one study, the difference between two contacts was 1.00 eV off, which is worse than the 0.42 eV of predicting none. AlGaN₂, BN, most compounds and interface energies are unchecked. That comparison came before the search was made to favour stoichiometric faces, and a rerun of most of its cases was still worse than predicting none. The calculated gaps of GaN and AlN are 3.15 and 5.61 eV, against a measured 3.43 (Liu et al., MRS Proceedings) and 6.02 (Physical Review B 82, 075208, 2010). So these values are this method's, and aren't known to be a real contact's.", "properties": {}}, "notes": ["with one cell, the barrier is that of the arrangement found, and another search could give a different one", "on this polar face the barrier is rough, as the potential's slope in the semiconductor's middle is followed in a straight line to the face", "every interface is clean and at 0 K; the search lets the outer 3 to 4 Å of each crystal mix, which for a reactive metal can take up most or all of the contact, as that may be only 11 Å thick", "the search is short and can miss the lowest arrangement, and the barriers have no image lowering or band bending", "the k-mesh is shifted to leave out the zone's centre, so states at a band's very edge aren't sampled; a negative barrier means that the Fermi level lies in the band, and its size is rough", "VASP supplied the band edges' small steps from the k-mesh to the true extrema, and the spin–orbit shift", "in choosing the cells, any more or less N than a stoichiometric face has was priced at whichever end of the semiconductor's range of chemical potentials favours it least", "the search could add or remove outer atoms, so the element that meets the contact needn't be the one that usually ends this face"], "electron_barrier_eV": 2.33, "hole_barrier_eV": 3.27, "hse06_band_gap_eV": 5.61, "interface_energy_J_per_m2": 2.83, "interface_energy_with_no_reservoir_J_per_m2": 3.21, "values_are": "means over the cells", "cells_without_a_result": 0, "barrier_standard_error_eV": 0.27, "barrier_standard_error_is": "from the 0.27 eV by which such a contact's cells usually scatter", "chemical_potentials_against_the_elements_eV": {"Al": -1.63, "N": -1.63, "Ti": -0.8, "Si": -0.8}, "cells": [{"contact_face": "(001)", "contact_strains_percent": [-1.3, -4.5], "area_angstrom2": 66.8, "formula": "Al72N72Si31Ti35", "electron_barrier_eV": 2.33, "hole_barrier_eV": 3.27, "interface_energy_J_per_m2": 2.83, "rough_electron_barrier_at_the_opposite_face_eV": 2.01, "k_mesh": [4, 4, 1], "largest_force_eV_per_angstrom": 0.067, "relaxation_settled": true, "thickest_mixed_layer_angstrom": 0.0, "contact_atoms": 66, "contact_atoms_over_3.6_angstrom_from_the_semiconductors": 46, "structure_from_the_learned_potential": {"lattice_angstrom": [[6.212, 0.0, 0.0], [0.0, 10.759, 0.0], [0.559, 0.365, 37.454]], "species": ["Ti", "Ti", "Si", "Ti", "Si", "Si", "Ti", "Si", "Ti", "Ti", "Si", "Si", "Ti", "Ti", "Ti", "Si", "Ti", "Ti", "N", "N", "N", "N", "N", "N", "N", "N", "Al", "Al", "Al", "Al", "Al", "Al", "Al", "Al", "N", "N", "N", "N", "N", "N", "N", "N", "Al", "Al", "Al", "Al", "Al", "Al", "Al", "Al", "N", "N", "N", "N", "N", "N", "N", "N", "Al", "Al", "Al", "Al", "Al", "Al", "Al", "Al", "N", "N", "N", "N", "N", "N", "N", "N", "Al", "Al", "Al", "Al", "Al", "Al", "Al", "Al", "N", "N", "N", "N", "N", "N", "N", "N", "Al", "Al", "Al", "Al", "Al", "Al", "Al", "Al", "N", "N", "N", "N", "N", "N", "N", "N", "Al", "Al", "Al", "Al", "Al", "Al", "Al", "Al", "N", "N", "N", "N", "N", "N", "N", "N", "Al", "Al", "Al", "Al", "Al", "Al", "Al", "Al", "N", "N", "N", "N", "N", "N", "N", "N", "Al", "Al", "Al", "Al", "Al", "Al", "Al", "Al", "N", "N", "N", "N", "N", "N", "N", "N", "Al", "Al", "Al", "Al", "Al", "Al", "Al", "Al", "Si", "Si", "Ti", "Si", "Si", "Ti", "Ti", "Si", "Si", "Ti", "Ti", "Ti", "Ti", "Ti", "Ti", "Si", "Si", "Si", "Si", "Si", "Si", "Ti", "Ti", "Ti", "Ti", "Ti", "Ti", "Si", "Si", "Si", "Si", "Si", "Si", "Ti", "Ti", "Ti", "Ti", "Ti", "Ti", "Si", "Si", "Si", "Si", "Si", "Si", "Ti", "Ti", "Ti"], "cartesian_positions_angstrom": [[2.198, 9.719, -14.769], [2.234, 6.007, -14.746], [3.902, 7.857, -14.782], [2.207, 2.491, -14.728], [3.96, 0.735, -14.754], [4.023, 4.261, -14.672], [5.283, 9.653, -13.83], [0.974, 7.854, -13.63], [5.316, 6.147, -13.571], [5.352, 2.461, -13.488], [0.912, 4.346, -13.391], [0.871, 0.572, -13.332], [3.261, 0.43, -12.312], [3.298, 4.271, -12.27], [3.459, 8.235, -12.242], [1.451, 2.475, -12.089], [1.446, 6.252, -11.734], [0.244, 9.17, -11.665], [4.61, 2.728, -10.418], [3.053, 5.359, -10.383], [4.643, 8.111, -10.359], [1.572, 8.059, -10.313], [0.075, 5.46, -10.286], [1.495, 2.642, -10.289], [3.151, 0.037, -10.277], [0.042, 10.626, -10.196], [6.114, 1.731, -9.774], [4.718, 4.499, -9.757], [3.127, 1.835, -9.675], [3.147, 7.14, -9.636], [1.52, 4.438, -9.633], [4.644, 9.876, -9.615], [6.152, 7.188, -9.61], [1.654, 9.896, -9.572], [4.665, 4.494, -7.853], [6.191, 1.788, -7.85], [3.099, 1.801, -7.801], [3.113, 7.158, -7.785], [1.552, 4.466, -7.783], [6.203, 7.192, -7.761], [4.646, 9.856, -7.75], [1.586, 9.858, -7.732], [4.66, 2.699, -7.199], [6.213, 0.006, -7.18], [1.53, 2.669, -7.179], [6.206, 5.377, -7.177], [3.115, 5.357, -7.173], [1.56, 8.065, -7.144], [3.119, 0.02, -7.131], [4.651, 8.074, -7.13], [0.001, 0.003, -5.291], [3.11, 0.009, -5.264], [1.546, 2.684, -5.295], [6.209, 5.376, -5.295], [4.659, 2.694, -5.306], [3.108, 5.373, -5.293], [1.556, 8.064, -5.273], [4.656, 8.067, -5.265], [4.663, 9.866, -4.665], [1.552, 9.865, -4.669], [6.207, 1.793, -4.673], [4.66, 4.48, -4.671], [3.106, 1.802, -4.67], [1.551, 4.478, -4.677], [6.212, 7.168, -4.666], [3.105, 7.165, -4.662], [4.659, 9.863, -2.781], [1.553, 9.863, -2.781], [6.212, 1.793, -2.781], [4.659, 4.483, -2.781], [3.106, 1.793, -2.781], [1.553, 4.483, -2.781], [6.212, 7.173, -2.781], [3.106, 7.173, -2.781], [0.0, 0.0, -2.193], [3.106, 0.0, -2.193], [1.553, 2.69, -2.193], [6.212, 5.38, -2.193], [4.659, 2.69, -2.193], [3.106, 5.38, -2.193], [1.553, 8.069, -2.193], [4.659, 8.069, -2.193], [0.0, 0.0, -0.294], [3.106, 0.0, -0.294], [1.553, 2.69, -0.294], [6.212, 5.38, -0.294], [4.659, 2.69, -0.294], [3.106, 5.38, -0.294], [1.553, 8.069, -0.294], [4.659, 8.069, -0.294], [4.659, 9.863, 0.294], [1.553, 9.863, 0.294], [6.212, 1.793, 0.294], [4.659, 4.483, 0.294], [3.106, 1.793, 0.294], [1.553, 4.483, 0.294], [6.212, 7.173, 0.294], [3.106, 7.173, 0.294], [4.659, 9.863, 2.193], [1.553, 9.863, 2.193], [6.212, 1.793, 2.193], [4.659, 4.483, 2.193], [3.106, 1.793, 2.193], [1.553, 4.483, 2.193], [6.212, 7.173, 2.193], [3.106, 7.173, 2.193], [0.0, 0.0, 2.781], [3.106, 0.0, 2.781], [1.553, 2.69, 2.781], [6.212, 5.38, 2.781], [4.659, 2.69, 2.781], [3.106, 5.38, 2.781], [1.553, 8.069, 2.781], [4.659, 8.069, 2.781], [0.003, 0.004, 4.691], [3.102, 0.002, 4.692], [1.557, 2.687, 4.695], [6.214, 5.372, 4.689], [4.659, 2.685, 4.704], [3.101, 5.378, 4.695], [1.552, 8.075, 4.684], [4.658, 8.073, 4.692], [4.659, 9.874, 5.252], [1.551, 9.865, 5.264], [6.22, 1.793, 5.268], [4.657, 4.484, 5.255], [3.103, 1.788, 5.274], [1.552, 4.474, 5.268], [6.216, 7.169, 5.239], [3.1, 7.177, 5.248], [0.008, 7.164, 7.141], [4.661, 9.882, 7.165], [3.097, 7.187, 7.164], [4.652, 4.491, 7.171], [1.548, 9.864, 7.191], [0.02, 1.794, 7.192], [3.104, 1.777, 7.212], [1.55, 4.466, 7.203], [4.675, 8.079, 7.666], [4.669, 2.692, 7.716], [3.099, 5.397, 7.714], [6.205, 5.386, 7.725], [1.535, 8.068, 7.726], [3.106, 10.737, 7.758], [6.208, 0.005, 7.754], [1.562, 2.677, 7.786], [4.698, 8.091, 9.55], [4.679, 2.709, 9.609], [3.086, 5.436, 9.644], [1.512, 8.06, 9.668], [6.191, 5.391, 9.66], [-0.007, 0.008, 9.694], [3.102, 10.7, 9.739], [1.58, 2.665, 9.794], [3.136, 7.26, 10.15], [4.621, 4.495, 10.189], [1.552, 4.518, 10.231], [3.192, 1.745, 10.264], [6.178, 7.172, 10.266], [1.502, 9.831, 10.273], [4.691, 9.83, 10.306], [6.177, 1.799, 10.32], [4.469, 8.106, 12.412], [4.64, 1.243, 12.479], [2.962, 10.168, 12.642], [4.665, 4.614, 12.713], [0.89, 4.661, 12.715], [2.802, 6.25, 12.754], [2.746, 2.962, 12.792], [1.478, 8.264, 13.524], [1.37, 1.054, 13.612], [5.832, 9.984, 13.725], [5.885, 6.562, 13.811], [5.894, 2.806, 13.906], [3.766, 1.069, 15.02], [3.763, 8.229, 15.019], [3.768, 4.655, 15.133], [1.98, 10.03, 15.106], [1.946, 6.397, 15.142], [1.963, 2.899, 15.183], [5.105, 6.445, 16.262], [5.091, 10.032, 16.215], [5.087, 2.854, 16.301], [0.649, 8.248, 16.302], [0.647, 1.052, 16.337], [0.633, 4.644, 16.415], [2.771, 6.444, 17.629], [2.762, 10.029, 17.595], [2.773, 2.852, 17.654], [4.53, 8.242, 17.66], [4.525, 1.05, 17.679], [4.524, 4.656, 17.718], [1.421, 8.234, 18.772], [1.418, 1.064, 18.796], [1.427, 4.647, 18.83], [5.883, 6.443, 18.862], [5.885, 10.026, 18.824], [5.879, 2.855, 18.874], [3.745, 8.214, 20.1], [3.745, 1.091, 20.128], [3.753, 4.64, 20.174], [1.993, 6.44, 20.238], [2.0, 10.03, 20.209], [1.984, 2.852, 20.253], [5.107, 6.423, 21.316], [5.063, 10.037, 21.234], [5.125, 2.868, 21.329], [0.633, 8.236, 21.362], [0.668, 1.061, 21.453], [0.684, 4.64, 21.48]]}, "structure_relaxed_in_r2scan": {"lattice_angstrom": [[6.212, 0.0, 0.0], [0.0, 10.759, 0.0], [0.694, 0.373, 37.467]], "species": ["Ti", "Ti", "Si", "Ti", "Si", "Si", "Ti", "Si", "Ti", "Ti", "Si", "Si", "Ti", "Ti", "Ti", "Si", "Ti", "Ti", "N", "N", "N", "N", "N", "N", "N", "N", "Al", "Al", "Al", "Al", "Al", "Al", "Al", "Al", "N", "N", "N", "N", "N", "N", "N", "N", "Al", "Al", "Al", "Al", "Al", "Al", "Al", "Al", "N", "N", "N", "N", "N", "N", "N", "N", "Al", "Al", "Al", "Al", "Al", "Al", "Al", "Al", "N", "N", "N", "N", "N", "N", "N", "N", "Al", "Al", "Al", "Al", "Al", "Al", "Al", "Al", "N", "N", "N", "N", "N", "N", "N", "N", "Al", "Al", "Al", "Al", "Al", "Al", "Al", "Al", "N", "N", "N", "N", "N", "N", "N", "N", "Al", "Al", "Al", "Al", "Al", "Al", "Al", "Al", "N", "N", "N", "N", "N", "N", "N", "N", "Al", "Al", "Al", "Al", "Al", "Al", "Al", "Al", "N", "N", "N", "N", "N", "N", "N", "N", "Al", "Al", "Al", "Al", "Al", "Al", "Al", "Al", "N", "N", "N", "N", "N", "N", "N", "N", "Al", "Al", "Al", "Al", "Al", "Al", "Al", "Al", "Si", "Si", "Ti", "Si", "Si", "Ti", "Ti", "Si", "Si", "Ti", "Ti", "Ti", "Ti", "Ti", "Ti", "Si", "Si", "Si", "Si", "Si", "Si", "Ti", "Ti", "Ti", "Ti", "Ti", "Ti", "Si", "Si", "Si", "Si", "Si", "Si", "Ti", "Ti", "Ti", "Ti", "Ti", "Ti", "Si", "Si", "Si", "Si", "Si", "Si", "Ti", "Ti", "Ti"], "cartesian_positions_angstrom": [[2.127, 9.75, -14.742], [2.167, 6.051, -14.756], [3.844, 7.893, -14.773], [2.143, 2.533, -14.726], [3.908, 0.763, -14.725], [3.958, 4.3, -14.66], [5.252, 9.668, -13.822], [0.919, 7.87, -13.612], [5.247, 6.205, -13.571], [5.269, 2.5, -13.432], [0.835, 4.393, -13.39], [0.813, 0.61, -13.283], [3.222, 0.321, -12.303], [3.246, 4.372, -12.285], [3.329, 8.309, -12.229], [1.429, 2.539, -12.093], [1.348, 6.262, -11.715], [0.226, 9.199, -11.669], [4.632, 2.731, -10.349], [3.066, 5.348, -10.332], [4.633, 8.121, -10.307], [1.59, 8.06, -10.311], [0.07, 5.461, -10.205], [1.502, 2.638, -10.272], [3.148, 0.038, -10.248], [0.035, 10.644, -10.117], [6.126, 1.73, -9.759], [4.717, 4.495, -9.741], [3.136, 1.831, -9.691], [3.147, 7.134, -9.649], [1.534, 4.436, -9.64], [4.639, 9.881, -9.611], [6.149, 7.21, -9.611], [1.652, 9.899, -9.584], [4.668, 4.494, -7.807], [6.2, 1.789, -7.805], [3.101, 1.802, -7.778], [3.111, 7.155, -7.766], [1.56, 4.462, -7.758], [6.209, 7.202, -7.736], [4.645, 9.856, -7.718], [1.592, 9.851, -7.712], [4.663, 2.699, -7.205], [6.218, 0.001, -7.198], [1.537, 2.669, -7.179], [6.215, 5.381, -7.193], [3.118, 5.357, -7.178], [1.566, 8.066, -7.148], [3.12, 0.021, -7.14], [4.649, 8.076, -7.14], [0.004, 0.001, -5.282], [3.111, 0.011, -5.252], [1.549, 2.686, -5.277], [6.214, 5.38, -5.285], [4.66, 2.694, -5.29], [3.11, 5.375, -5.278], [1.559, 8.065, -5.258], [4.656, 8.066, -5.254], [4.665, 9.867, -4.679], [1.555, 9.866, -4.681], [6.208, 1.791, -4.686], [4.664, 4.481, -4.684], [3.108, 1.802, -4.679], [1.552, 4.479, -4.687], [6.214, 7.169, -4.677], [3.107, 7.165, -4.671], [4.659, 9.863, -2.781], [1.553, 9.863, -2.781], [6.212, 1.793, -2.781], [4.659, 4.483, -2.781], [3.106, 1.793, -2.781], [1.553, 4.483, -2.781], [6.212, 7.173, -2.781], [3.106, 7.173, -2.781], [0.0, 0.0, -2.193], [3.106, 0.0, -2.193], [1.553, 2.69, -2.193], [6.212, 5.38, -2.193], [4.659, 2.69, -2.193], [3.106, 5.38, -2.193], [1.553, 8.069, -2.193], [4.659, 8.069, -2.193], [0.0, 0.0, -0.294], [3.106, 0.0, -0.294], [1.553, 2.69, -0.294], [6.212, 5.38, -0.294], [4.659, 2.69, -0.294], [3.106, 5.38, -0.294], [1.553, 8.069, -0.294], [4.659, 8.069, -0.294], [4.659, 9.863, 0.294], [1.553, 9.863, 0.294], [6.212, 1.793, 0.294], [4.659, 4.483, 0.294], [3.106, 1.793, 0.294], [1.553, 4.483, 0.294], [6.212, 7.173, 0.294], [3.106, 7.173, 0.294], [4.659, 9.863, 2.193], [1.553, 9.863, 2.193], [6.212, 1.793, 2.193], [4.659, 4.483, 2.193], [3.106, 1.793, 2.193], [1.553, 4.483, 2.193], [6.212, 7.173, 2.193], [3.106, 7.173, 2.193], [0.0, 0.0, 2.781], [3.106, 0.0, 2.781], [1.553, 2.69, 2.781], [6.212, 5.38, 2.781], [4.659, 2.69, 2.781], [3.106, 5.38, 2.781], [1.553, 8.069, 2.781], [4.659, 8.069, 2.781], [-0.006, -0.002, 4.68], [3.094, -0.002, 4.681], [1.547, 2.684, 4.683], [6.204, 5.371, 4.676], [4.647, 2.682, 4.689], [3.09, 5.377, 4.682], [1.544, 8.072, 4.672], [4.649, 8.07, 4.681], [4.649, 9.868, 5.269], [1.544, 9.859, 5.28], [6.207, 1.787, 5.277], [4.645, 4.48, 5.265], [3.092, 1.782, 5.287], [1.539, 4.471, 5.28], [6.207, 7.167, 5.254], [3.089, 7.174, 5.263], [-0.007, 7.16, 7.138], [4.644, 9.871, 7.166], [3.076, 7.178, 7.159], [4.631, 4.483, 7.16], [1.537, 9.854, 7.187], [-0.008, 1.784, 7.177], [3.083, 1.768, 7.201], [1.527, 4.462, 7.19], [4.656, 8.066, 7.701], [4.646, 2.685, 7.741], [3.077, 5.388, 7.741], [6.181, 5.382, 7.756], [1.518, 8.062, 7.778], [3.089, 10.728, 7.803], [6.198, -0.005, 7.782], [1.534, 2.667, 7.804], [4.676, 8.069, 9.556], [4.646, 2.703, 9.613], [3.059, 5.414, 9.641], [1.499, 8.055, 9.694], [6.159, 5.385, 9.656], [-0.013, -0.002, 9.686], [3.092, 10.699, 9.752], [1.535, 2.654, 9.747], [3.122, 7.245, 10.207], [4.592, 4.484, 10.222], [1.517, 4.499, 10.238], [3.151, 1.753, 10.295], [6.16, 7.158, 10.336], [1.48, 9.825, 10.364], [4.691, 9.812, 10.3], [6.141, 1.781, 10.341], [4.53, 8.143, 12.432], [4.716, 1.296, 12.476], [3.013, 10.232, 12.626], [4.751, 4.642, 12.733], [0.961, 4.669, 12.698], [2.865, 6.244, 12.809], [2.85, 3.016, 12.847], [1.574, 8.304, 13.557], [1.498, 1.108, 13.719], [5.927, 10.031, 13.713], [5.976, 6.587, 13.802], [5.978, 2.852, 13.942], [3.869, 1.112, 15.042], [3.86, 8.276, 15.014], [3.846, 4.685, 15.136], [2.087, 10.064, 15.124], [2.056, 6.486, 15.167], [2.069, 2.902, 15.232], [5.192, 6.486, 16.26], [5.18, 10.07, 16.212], [5.18, 2.889, 16.324], [0.752, 8.291, 16.321], [0.756, 1.084, 16.367], [0.746, 4.692, 16.381], [2.844, 6.489, 17.63], [2.834, 10.067, 17.603], [2.849, 2.889, 17.674], [4.61, 8.28, 17.669], [4.605, 1.087, 17.711], [4.612, 4.697, 17.737], [1.509, 8.275, 18.793], [1.505, 1.097, 18.826], [1.507, 4.688, 18.83], [5.954, 6.492, 18.87], [5.956, 10.059, 18.836], [5.95, 2.886, 18.894], [3.846, 8.259, 20.102], [3.84, 1.13, 20.155], [3.846, 4.674, 20.192], [2.072, 6.477, 20.253], [2.076, 10.066, 20.241], [2.06, 2.894, 20.276], [5.188, 6.465, 21.326], [5.159, 10.074, 21.241], [5.213, 2.904, 21.357], [0.728, 8.275, 21.395], [0.766, 1.092, 21.487], [0.775, 4.687, 21.504]]}}], "notes_on_the_results": {"notes": ["the search could add or remove atoms at the chemical potentials given, as if from a reservoir, and the interface energy includes what that gained; had the two crystals been their only source, with pure elements left over, the same cells would give 3.21 J/m², or less if those elements reacted in turn"]}, "run_times": ["structure search with the learned potential PET-MAD (210 atoms): 1,067 s on 16 vCPUs (AMD EPYC).", "r²SCAN relaxation in our DFT code (210 atoms): 209 s on 16 vCPUs (AMD EPYC).", "r²SCAN single point in our DFT code (210 atoms): 950 s on 16 vCPUs (AMD EPYC)."]}